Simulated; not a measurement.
{"formula": "NiCr5O9", "space_group": "P-3", "property": "magnetic ground state among collinear orders", "method": {"name": "r²SCAN+U (U = 2.4 eV on Ni and 1 eV on Cr)", "program": "dft", "known_error": "On oxides and halides with a U in our tests, it told rightly whether a magnet has a net moment or is an antiferromagnet in 158 of 184, missed measured ordered moments by 0.3 μB on average, and gave an order to 10 of 11 that really have none. Its competing phases and elements may have used any of our builds. Put on one zero, their energies agreed within 0.13 meV per atom in nine of ten, but about one magnetic run in fifty ended in another state."}, "notes": ["The moments are spins alone, and a site's is that within a sphere whose radius is about 0.4 of its atom's shortest bond.", "A label such as Cr1 counts that element's sites, in the structure's order.", "In our tests on oxides, the gap in r²SCAN with a U missed measured ones by 0.5 eV on average, and was about as often too wide as too narrow."], "caution": "Some of these results are doubtful; see the notes after them.", "structure": {"cell": {"a": 4.961, "c": 13.616}, "sites": [["Ni", "2d", "1/3", "2/3", 0.0208], ["Cr", "2c", 0, 0, 0.1489], ["Cr", "2c", 0, 0, 0.3472], ["Cr", "2d", "1/3", "2/3", 0.3185], ["Cr", "2d", "1/3", "2/3", 0.5141], ["Cr", "2d", "1/3", "2/3", 0.822], ["O", "6g", 0.0007, 0.3039, 0.7502], ["O", "6g", 0.0305, 0.6835, 0.9123], ["O", "6g", 0.0274, 0.3612, 0.4164]], "relaxed_in": "r²SCAN+U (U = 2.4 eV on Ni and 1 eV on Cr)", "starting_structure": "a calculated one from the Open Quantum Materials Database"}, "values": {"magnetic_order": "antiferromagnetic", "kind_of_order_is_decided_in_this_method": true, "net_moment_μB_per_formula_unit": 0.0, "site_moments_μB": {"Ni": [1.64, -1.64], "Cr1": [1.84, -1.84], "Cr2": [2.36, -2.36], "Cr3": [2.42, -2.42], "Cr4": [2.39, -2.39], "Cr5": [2.4, -2.4], "O2": [0.05, -0.05]}, "list_of_orders": [{"order": "the ground state's order (spins opposed in none of the Cr5–Ni pairs at 2.68 Å, all of the Cr3–Cr4 pairs at 2.71 Å, all of the Cr1–Cr2 pairs at 2.72 Å, all of the Ni–Ni pairs at 2.92 Å, all of the Cr5–Ni pairs at 3.62 Å, none of the Cr2–Cr4 pairs at 3.66 Å and all of the Cr2–Cr5 pairs at 3.68 Å)", "energy_meV_per_magnetic_atom": -15.6}, {"order": "spins opposed in none of the Cr5–Ni pairs at 2.68 Å, all of the Cr3–Cr4 pairs at 2.71 Å, all of the Cr1–Cr2 pairs at 2.72 Å, none of the Ni–Ni pairs at 2.92 Å, none of the Cr5–Ni pairs at 3.62 Å, none of the Cr2–Cr4 pairs at 3.66 Å and all of the Cr2–Cr5 pairs at 3.68 Å", "energy_meV_per_magnetic_atom": -14.3}, {"order": "spins opposed in all of the Cr5–Ni pairs at 2.68 Å, all of the Cr3–Cr4 pairs at 2.71 Å, all of the Cr1–Cr2 pairs at 2.72 Å, all of the Ni–Ni pairs at 2.92 Å, none of the Cr5–Ni pairs at 3.62 Å, none of the Cr2–Cr4 pairs at 3.66 Å and none of the Cr2–Cr5 pairs at 3.68 Å", "energy_meV_per_magnetic_atom": -10.9}, {"order": "parallel spins", "energy_meV_per_magnetic_atom": 0}, {"order": "Cr opposed to Ni (spins opposed in all of the Cr5–Ni pairs at 2.68 Å, none of the Cr3–Cr4 pairs at 2.71 Å, none of the Cr1–Cr2 pairs at 2.72 Å, none of the Ni–Ni pairs at 2.92 Å, all of the Cr5–Ni pairs at 3.62 Å, none of the Cr2–Cr4 pairs at 3.66 Å and none of the Cr2–Cr5 pairs at 3.68 Å)", "energy_meV_per_magnetic_atom": 12.5}]}, "ground_state": {"method": "r²SCAN+U", "program": "dft", "energy_above_hull_meV_per_atom": 20}, "notes_on_the_results": {"notes": ["By their coarse meshes of k-points, the list's energies can be several meV off.", "Spins are opposed in all of the Cr3–Cr4 pairs at 2.66 Å and in all of the Cr1–Cr2 pairs at 2.70 Å.", "This is the lowest state found from 64 collinear starts. The list's distances and energies, per Ni or Cr atom, are from rougher runs with fewer k-points, on the structure relaxed from parallel spins. With the two compared states relaxed and with the full k-points, this state lies 28 meV per Ni or Cr atom below parallel spins. The list leaves out further states, from −10.5 up.", "By our own fit to the orders' energies, the couplings compete. So a non-collinear order, which this search leaves out, may be lower.", "The electrons with a U may settle in several states, and this is the lowest that a search found in this cell."]}}